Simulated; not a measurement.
{"what": "the Ta 4f, Al 2p and O 1s XPS lines at a defect", "defect": "a vacancy of O", "place": "2.0 Å from the electrode's outer plane at interface 1", "stack": "amorphous Al₂O₃ between TaN(001) electrodes with 4.8 more O per nm²", "series": ["XPS lines: A vacancy of O, in a stack of amorphous Al₂O₃ between TaN(001) electrodes with 4.8 more O per nm², by its depth", "XPS lines: A vacancy of O at the interface, for amorphous Al₂O₃ between electrodes, by the electrode"], "model": "The clean cell has 327 atoms and an area of 126 Å², with sides of 11.2 and 11.2 Å. It repeats the electrode and the oxide with no vacuum, so it's a shorted capacitor with two interfaces, whose outer planes of metal are 19.5 Å apart. The electrode is 5 atomic planes of stoichiometric rock-salt TaN(001). It has r²SCAN's lattice. The oxide has 6 O atoms beyond its formula for each interface. So thin a glass lies partly in layers along the electrodes. In r²SCAN this glass's bands lie about 0.4 eV higher in its middle than near its faces, which a charged defect feels. The learned potential PET-MAD melted the oxide and cooled it over 19 ps to its bulk's density, with springs that kept the electrode whole and the layers from mixing. r²SCAN took the lowest of 3 such stacks, tried 28 local disturbances on it (none of the last round lowered it by over 0.06 eV), and relaxed its atoms and period. It is one model, and a real interface has many structures. A barrier comes from a straight line through the oxide's inner potentials, extended towards the metal, though in a glass they can bend. ", "method": "XPS binding energies by ΔSCF in VASP 6.6.1, with plane waves to 420 eV and PAW potentials, in the meta-GGA r²SCAN, the meta-GGA LAK and the GGA PBEsol, each self-consistent. A binding energy is the total energy with one core electron taken from one atom, less the ground state's, with the atoms held. The valence electrons relax about the hole. The hole is spherical and has no spin, and the other core electrons are frozen, so there are no multiplets, spin–orbit splittings, satellites or widths. The structures were relaxed beforehand in our DFT code's r²SCAN. The runs have the one k-point (¼, ¼, 0), 0.2 eV of Gaussian smearing and no spin. The electron goes to the Fermi level, so the cell stays neutral. The hole's periodic images are removed by this study's own model of a Gaussian charge between grounded plates, with the oxide's calculated optical permittivity. The metal's electrons screen the hole, partly on its own atom, whose gain is counted in the bands within about 1 eV of the Fermi level. Holes are made only in the metal and within about 5.5 Å of it, since in so small a cell a further one and its images can pull the oxide's conduction band down to the Fermi level. The defect has the lowest form that a search found near its site, from starts that were built by rule or proposed by learned potentials. It's named as it was built, and its bonds show what it became. Only a few of the added and near atoms have a hole. Most near ones were picked for a bond to an added atom or for the largest change of their potential in our DFT code, so they aren't typical. The Fermi level sets its charge. Its own images are removed by that model too, with the static permittivity and a charge that is fitted to the far atoms' levels. The PAW files are Al_GW, N, O and Ta_sv_GW. Where mixing didn't settle, a run went on by direct minimisation, and any error from FEXCP is that first try's.", "known_errors": "Against measurements, this study's HSE06 values (r²SCAN's at metals) were off on average by 0.32 eV (28.4%) in 55 shifts of atoms at interfaces or defects (with the right sign in 50 of the 51 of 0.3 eV or more), 0.33 eV (12.1%) in 16 shifts between layers (with the right sign in 16 of the 16 of 0.3 eV or more) and 0.42 eV (42% of a typical shift of 1 eV) in 38 lines counted from another element's or from a metal's Fermi level. Our marks are 25% with nine right signs in ten for each of the first two groups, and 0.5 eV for the third. By those, the first misses. Without GeO₂'s values, whose miss led us to change Ge's PAW file, the first group was 0.29 eV (26.6%) off, and the first misses. 49 more measured values have no calculated one. A measured peak's assignment to a bonding is itself often inferred, and some were measured on another shell, as Ga's and Ge's 3d. Of the shifts in the first two groups, O's 12 were 0.50 eV (32.1%) off. As a test of the frozen core, HSE06's shifts between gas molecules were set against all-electron ΔSCF in PySCF: Ta 4f was, in one shift, 0.02 eV (1%) too small; Al 2p was, on average over 2 shifts, 0.15 eV (12%) off; O 1s was, on average over 15 shifts, 0.02 eV (1%) off. The oxide's binding energies include this model's interface dipole, and are probably too high: against 18 measurements, such stacks' barriers for electrons in our DFT code's HSE06 were 0.8 eV off on average (25%) with oxidised interfaces and 1.3 eV (42%) with stoichiometric ones, mostly too low. In r²SCAN, in two stacks on Ru, a 4 × 4 mesh of k-points lowered the metal's line by 0.12 to 0.13 eV, which can be most of a metal atom's shift, and six of the oxide's by up to 0.06 eV (6% of a shift of 1 eV). In four stacks, twice the area moved eight of the oxide's lines by −0.07 to +0.12 eV. It raised most those whose hole draws part of an electron into the oxide, as happens where the barrier is low. ", "notes": ["With the defect, 13 bonds beyond the defect's own atoms have formed or broken, so the changes include a rearrangement of the stack.", "In r²SCAN this glass's bands lie about 0.4 eV higher in its middle than near its faces, which a charged defect feels. "], "conventions": "A shift is positive where the binding energy is higher, and counts from a layer's mean line in the clean stack: Ta 4f from that of the electrode and Al 2p and O 1s from that of the amorphous Al₂O₃. A mean line is that of the layer's regular inner atoms, with their mean initial state and the mean screening of up to three of them. In the oxide they are those 3 to 5.5 Å from the metal, which screens them more than it would a thick film, and so unevenly that this zero is uncertain by a few tenths of an eV. A shift's initial-state part is that of the core's Kohn–Sham level in the ground state, and its final-state part is the rest, which comes from how the hole is screened. Each binding energy is calculated as a difference from the same line in a gas, and put on an absolute scale by the measured Al 2p at 79.33 eV in Al(C₅H₇O₂)₃ (as given in Schaaf, Lawrence Berkeley Laboratory preprint LBL-4176, 1975, on an old scale that is probably about 0.2 eV low) and O 1s at 539.9 eV in H₂O (as given in Huang, J. Chem. Theory Comput., 20, 7990, 2024). A shift uses no measured value. Bader charges are our DFT code's, in r²SCAN, without the hole. Atoms keep their numbers in the clean stack. A depth counts from the plane that divides two layers, which an interface's own atoms can lie on either side of. Added atoms follow the last. A change is an atom's binding energy with the defect, less its own in the clean stack. Places in Å count from the defect's centre, with z across the layers.", "mean_lines_of_the_clean_stack": [{"line": "Ta 4f", "layer": "electrode", "inner_atoms": 13, "of_which_a_hole_counts_in_the_mean": 1, "shift_eV": "the zero", "Ta 4f binding energy from the Fermi level, less that of gaseous TaF₅ from the vacuum, eV": {"r²SCAN": -11.74, "LAK": -11.65, "PBEsol": -11.28}, "standard_deviation_of_their_initial_state_shifts_in_PBEsol_eV": 0.23}, {"line": "Al 2p", "layer": "amorphous Al₂O₃", "inner_atoms": 25, "of_which_a_hole_counts_in_the_mean": 3, "shift_eV": "the zero", "Al 2p binding energy from the Fermi level, eV": {"r²SCAN": 75.4, "LAK": 75.5, "PBEsol": 75.38}, "standard_deviation_of_their_initial_state_shifts_in_PBEsol_eV": 0.35, "part of the line that is screening by the other layers, in the continuum model, eV": -0.56}, {"line": "O 1s", "layer": "amorphous Al₂O₃", "inner_atoms": 34, "of_which_a_hole_counts_in_the_mean": 3, "shift_eV": "the zero", "O 1s binding energy from the Fermi level, eV": {"r²SCAN": 532.05, "LAK": 532.11, "PBEsol": 532.1}, "standard_deviation_of_their_initial_state_shifts_in_PBEsol_eV": 0.5, "part of the line that is screening by the other layers, in the continuum model, eV": -0.49}], "the_same_atoms_in_the_clean_stack": [{"atom": "Ta128", "place": "in the electrode's outer plane at interface 1", "bonds_angstrom": {"O190": 1.971, "N127": 2.059, "N121": 2.06, "N120": 2.211, "N98": 2.295, "N108": 2.347}, "bader_charge": 2.4, "Ta 4f shift, eV": {"r²SCAN": 0.65, "LAK": 0.7, "PBEsol": 0.49}, "parts_of_PBEsol's_shift_eV": {"initial_state": 0.38, "final_state": 0.11}, "Ta 4f binding energy from the Fermi level, less that of gaseous TaF₅ from the vacuum, eV": {"r²SCAN": -11.09, "LAK": -10.95, "PBEsol": -10.79}}, {"atom": "Al217", "place": "3.9 Å into the amorphous Al₂O₃ from the electrode's outer plane at interface 1", "bonds_angstrom": {"O190": 1.877, "O143": 1.925, "O219": 1.938, "O254": 1.979, "O197": 1.988, "O304": 2.047}, "bader_charge": 2.6, "Al 2p shift, eV": {"r²SCAN": 0.22, "LAK": 0.26, "PBEsol": 0.17}, "parts_of_PBEsol's_shift_eV": {"initial_state": 0.27, "final_state": -0.1}, "Al 2p binding energy from the Fermi level, eV": {"r²SCAN": 75.63, "LAK": 75.75, "PBEsol": 75.55}, "its_gain_of_electrons_with_the_hole_in_r²SCAN": 0.0}, {"atom": "O158", "place": "3.9 Å into the amorphous Al₂O₃ from the electrode's outer plane at interface 1", "bonds_angstrom": {"Al157": 1.785, "Al241": 1.822, "Al253": 1.834}, "bond_angles_degrees": [115, 118, 119], "bader_charge": -1.72, "O 1s shift, eV": {"r²SCAN": 0.32, "LAK": 0.35, "PBEsol": 0.3}, "parts_of_PBEsol's_shift_eV": {"initial_state": 0.3, "final_state": 0.0}, "O 1s binding energy from the Fermi level, eV": {"r²SCAN": 532.37, "LAK": 532.46, "PBEsol": 532.4}, "its_gain_of_electrons_with_the_hole_in_r²SCAN": 0.0}, {"atom": "O254", "place": "3.9 Å into the amorphous Al₂O₃ from the electrode's outer plane at interface 1", "bonds_angstrom": {"Al236": 1.745, "Al163": 1.875, "Al217": 1.979}, "bond_angles_degrees": [105, 113, 138], "bader_charge": -1.71, "O 1s shift, eV": {"r²SCAN": -0.51, "LAK": -0.52, "PBEsol": -0.48}, "parts_of_PBEsol's_shift_eV": {"initial_state": -0.26, "final_state": -0.22}, "O 1s binding energy from the Fermi level, eV": {"r²SCAN": 531.54, "LAK": 531.6, "PBEsol": 531.62}, "its_gain_of_electrons_with_the_hole_in_r²SCAN": 0.0}], "with_the_defect": [{"place": "2.0 Å into the amorphous Al₂O₃ from the electrode's outer plane at interface 1", "new_bonds_angstrom": {"Al142–O302": 1.97, "Al157–O294": 2.07, "O158–Al200": 1.8, "Al163–O219": 1.84, "Al168–O308": 1.81, "Al236–O299": 1.79, "Al241–O317": 1.78, "O246–Al286": 2.1}, "broken_bonds_angstrom": {"N120–Al200": 3.19, "O143–Al285": 2.94, "O158–Al241": 3.22, "Al163–O245": 2.66, "Al168–O237": 2.97, "Al185–O304": 2.87, "Al200–O318": 3.72, "Al217–O219": 2.84, "Al236–O294": 3.33}, "atoms_with_a_hole": [{"atom": "Ta128", "which": "2.2 Å from the defect's centre", "place": "in the electrode's outer plane at interface 1", "bonds_angstrom": {"N98": 2.05, "N121": 2.1, "N120": 2.112, "N108": 2.143, "N127": 2.179}, "bader_charge": 2.16, "Ta 4f shift, eV": {"r²SCAN": 0.37, "LAK": 0.4, "PBEsol": 0.24}, "parts_of_PBEsol's_shift_eV": {"initial_state": 0.2, "final_state": 0.04}, "Ta 4f binding energy from the Fermi level, less that of gaseous TaF₅ from the vacuum, eV": {"r²SCAN": -11.37, "LAK": -11.25, "PBEsol": -11.04}, "change_eV": {"r²SCAN": -0.28, "LAK": -0.3, "PBEsol": -0.25}, "parts_of_PBEsol's_change_eV": {"initial_state": -0.18, "final_state": -0.07}}, {"atom": "Al217", "which": "2.0 Å from the defect's centre", "place": "4.0 Å into the amorphous Al₂O₃ from the electrode's outer plane at interface 1", "bonds_angstrom": {"O143": 1.736, "O254": 1.798, "O304": 1.816, "O197": 1.836}, "bader_charge": 2.58, "Al 2p shift, eV": {"r²SCAN": 0.07, "LAK": 0.08, "PBEsol": 0.01}, "parts_of_PBEsol's_shift_eV": {"initial_state": 0.0, "final_state": 0.01}, "Al 2p binding energy from the Fermi level, eV": {"r²SCAN": 75.47, "LAK": 75.57, "PBEsol": 75.4}, "its_gain_of_electrons_with_the_hole_in_r²SCAN": 0.05, "change_eV": {"r²SCAN": -0.15, "LAK": -0.18, "PBEsol": -0.16}, "parts_of_PBEsol's_change_eV": {"initial_state": -0.26, "final_state": 0.1}}, {"atom": "O158", "which": "5.2 Å from the defect's centre", "place": "3.8 Å into the amorphous Al₂O₃ from the electrode's outer plane at interface 1", "bonds_angstrom": {"Al200": 1.801, "Al253": 1.813, "Al157": 1.816}, "bond_angles_degrees": [119, 119, 121], "bader_charge": -1.73, "O 1s shift, eV": {"r²SCAN": 0.37, "LAK": 0.43, "PBEsol": 0.34}, "parts_of_PBEsol's_shift_eV": {"initial_state": 0.36, "final_state": -0.02}, "O 1s binding energy from the Fermi level, eV": {"r²SCAN": 532.42, "LAK": 532.54, "PBEsol": 532.44}, "its_gain_of_electrons_with_the_hole_in_r²SCAN": 0.0, "change_eV": {"r²SCAN": 0.05, "LAK": 0.08, "PBEsol": 0.04}, "parts_of_PBEsol's_change_eV": {"initial_state": 0.06, "final_state": -0.02}}, {"atom": "O254", "which": "2.1 Å from the defect's centre", "place": "3.4 Å into the amorphous Al₂O₃ from the electrode's outer plane at interface 1", "bonds_angstrom": {"Al236": 1.768, "Al217": 1.798, "Al163": 2.107}, "bond_angles_degrees": [117, 119, 124], "bader_charge": -1.72, "O 1s shift, eV": {"r²SCAN": -0.05, "LAK": 0.0, "PBEsol": -0.12}, "parts_of_PBEsol's_shift_eV": {"initial_state": 0.27, "final_state": -0.39}, "O 1s binding energy from the Fermi level, eV": {"r²SCAN": 532.0, "LAK": 532.11, "PBEsol": 531.98}, "its_gain_of_electrons_with_the_hole_in_r²SCAN": 0.0, "change_eV": {"r²SCAN": 0.46, "LAK": 0.51, "PBEsol": 0.35}, "parts_of_PBEsol's_change_eV": {"initial_state": 0.53, "final_state": -0.18}}], "near_atoms_angstrom": {"Al217": [0.37, 0.08, 1.99], "O254": [-0.06, -1.58, 1.43], "Ta128": [-0.05, -0.1, -2.22], "O143": [-0.29, 1.66, 1.72], "N121": [-0.51, 1.92, -1.86], "N120": [2.02, 0.2, -1.95], "O197": [2.18, 0.29, 1.81], "N108": [0.32, -2.18, -1.92], "O318": [1.59, 2.54, -0.13], "Al236": [1.11, -2.71, 0.74], "N127": [-2.18, -0.54, -2.07], "O238": [-2.7, 1.5, -0.07], "O319": [2.49, -1.88, 0.03], "Al303": [0.27, 3.04, 0.84], "O219": [-2.41, -0.52, 2.09], "O192": [-1.92, -2.7, 0.02], "Al163": [-2.02, -2.28, 1.75], "Al200": [3.38, -0.58, 0.83], "O158": [4.78, -1.23, 1.75]}, "PBEsol's initial-state changes of the near atoms' lines, with no hole, eV": {"Al217 2p": -0.26, "O254 1s": 0.53, "Ta128 4f": -0.18, "O143 1s": -0.38, "N121 1s": -0.11, "N120 1s": 0.17, "O197 1s": 0.4, "N108 1s": 0.38, "O318 1s": -0.64, "Al236 2p": 0.28, "N127 1s": -0.15, "O238 1s": 0.09, "O319 1s": 0.39, "Al303 2p": -0.5, "O219 1s": -0.34, "O192 1s": -0.03, "Al163 2p": 0.02, "Al200 2p": 0.07}}], "agreement_of_the_functionals_on_the_changes": {"margin": 0.1, "all methods": {"on_each_atom's_sign": {"agree": 3, "disagree": 0, "too_close_to_tell": 1}, "on_each_pair's_order": {"agree": 5, "disagree": 0, "too_close_to_tell": 1}}, "LAK against r²SCAN": {"on_each_atom's_sign": {"agree": 3, "disagree": 0, "too_close_to_tell": 1}, "on_each_pair's_order": {"agree": 6, "disagree": 0}, "mean_difference": 0.0075, "mean_absolute_difference_as_percent_of_the_mean_size": 13.8, "mean_absolute_difference_in_changes_between_atoms_as_percent_of_their_mean_size": 12.0}, "PBEsol against r²SCAN": {"on_each_atom's_sign": {"agree": 3, "disagree": 0, "too_close_to_tell": 1}, "on_each_pair's_order": {"agree": 5, "disagree": 0, "too_close_to_tell": 1}, "mean_difference": -0.025, "mean_absolute_difference_as_percent_of_the_mean_size": 17.0, "mean_absolute_difference_in_changes_between_atoms_as_percent_of_their_mean_size": 17.4}}, "median minutes for one hole on 32 CPUs, with each functional starting from the last one's orbitals": {"PBEsol": 10.9, "r²SCAN": 7.8, "LAK": 5.6}, "run_times": ["single points of the ground state in VASP, in PBEsol, then r²SCAN, then LAK, 2 runs (326 to 327 atoms): 1,024 to 1,181 s each on 32 vCPUs (Intel Xeon).", "single points with a core hole in VASP, in PBEsol, then r²SCAN, then LAK, 15 runs (326 to 327 atoms): 842 to 3,644 s each on 32 vCPUs (AMD EPYC, Intel Xeon)."]}